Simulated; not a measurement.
{"formula": "BaSeS", "space_group": "Cccm", "property": "band gap under pressure", "method": {"name": "r²SCAN+rVV10, from cells of slightly less and more volume with the shape and atoms relaxed, at 0 K", "program": "dft", "known_error": "In our tests of r²SCAN on nine mostly stiff crystals without moments, the gap's dE/d ln V was on average 1.0 eV from the measured one and its dE/dP 7 meV per GPa, though a soft crystal's error per GPa can be many times that."}, "caution": "Some of these results are doubtful; see the notes after them.", "structure": {"cell": {"a": 4.678, "b": 27.133, "c": 8.661}, "sites": [["Ba", "4a", 0, 0, 0.25], ["Ba", "8h", 0, 0.3335, 0.25], ["Se", "4e", 0.25, 0.25, 0], ["Se", "8l", 0.2468, 0.4132, 0], ["S", "4d", 0, 0.5, 0], ["S", "8l", 0.0069, 0.8333, 0]], "relaxed_in": "r²SCAN+rVV10", "starting_structure": "a calculated one from the Alexandria database"}, "values": {"gap_slope_with_pressure_meV_per_GPa": 20.2, "gap_slope_with_log_volume_eV": -0.9, "least_direct_gap_slope_with_log_volume_eV": -1.37, "hydrostatic_bulk_modulus_GPa": 44.5}, "ground_state": {"method": "r²SCAN+rVV10", "program": "dft", "energy_above_hull_meV_per_atom": 91, "band_gap_eV": 0.98, "magnetic_order": "none"}, "notes_on_the_results": {"notes": ["With 2% less and more volume (steps of 0.02 in ln V), and the shape and atoms relaxed, the pressure changes by +0.93 and −0.85 GPa, which is a bulk modulus of 44.5 GPa. Each 1% of volume changes a by 0.38%, b by 0.30% and c by 0.31%.", "The r²SCAN+rVV10 gap changes by +18 meV when squeezed and by −18 meV when stretched, so dE/d ln V is −0.90 eV and dE/dP is 20.2 meV per GPa.", "The least direct gap changes by +28 meV when squeezed and by −27 meV when stretched, so its dE/d ln V is −1.37 eV and its dE/dP is 30.8 meV per GPa.", "A slope of under 1 eV in the volume is within the method's error, so even its sign is unsure.", "The remaining notes are on the crystal's structure and ground state.", "At its size, the gap in r²SCAN+rVV10 is typically 20 to 40% too narrow, by our tests, and can be under half the real one."]}, "run_times": {"this_property": ["r²SCAN+rVV10 relaxation in a fixed cell, 6 runs (18 atoms, 135 k-points): from 19 s to 43 s (both of those: 5 steps) on 16 vCPUs, summing to 3.0 min.", "r²SCAN+rVV10 single point with band energies, 3 runs (18 atoms, 20 k-points, bands at 23 k-points): 5 to 14 s each on 16 vCPUs, summing to 30 s.", "Together these used 57 vCPU-minutes."]}}